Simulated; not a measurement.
{"formula": "BaAgAuS2", "space_group": "Cmme", "property": "band gap", "method": {"name": "HSE06, without phonons or spin–orbit coupling, but for the values that name the coupling", "program": "dft", "known_error": "In our tests on 80 compounds of Cu or Ag, HSE06 missed the measured gap by 0.35 eV on average, and was usually too narrow."}, "notes": ["The change that spin–orbit coupling makes to the gap is from HSE06 made self-consistent with it.", "Coordinates of k are in the reciprocal axes of the conventional cell."], "structure": {"cell": {"a": 6.034, "b": 14.048, "c": 5.514}, "sites": [["Ag", "4a", 0.25, 0, 0], ["Ba", "4g", 0, 0.25, 0.2545], ["Au", "4d", 0, 0, 0.5], ["S", "8m", 0, 0.1326, 0.7581]], "relaxed_in": "r²SCAN", "starting_structure": "a calculated one from the Alexandria database"}, "values": {"band_gap_eV": 1.56, "gap_type": "direct", "valence_top_at": "zone-boundary point k = (0, 0, 0.5)", "conduction_bottom_at": "zone-boundary point k = (0, 0, 0.5)", "least_direct_gap_eV": 1.56, "band_gap_with_spin_orbit_eV": 1.47, "least_direct_gap_with_spin_orbit_eV": 1.47}, "ground_state": {"method": "r²SCAN", "program": "dft", "energy_above_hull_meV_per_atom": 37, "band_gap_eV": 1.12, "band_gap_with_spin_orbit_eV": 1.02, "magnetic_order": "none"}, "run_times": {"this_property": ["HSE06 single point with band energies, 2 runs (10 atoms): 11 s (3×3×3 k-mesh, bands at 1 k-point) and 22 s (90 k-points, bands at 4 k-points) on 16 vCPUs.", "HSE06+SOC single point with band energies (10 atoms, 3×3×3 k-mesh, bands at 1 k-point): 67 s on 16 vCPUs (AMD EPYC).", "Together these used 27 vCPU-minutes."]}}